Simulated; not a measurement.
{"formula": "TbMn2", "space_group": "Cmcm", "property": "plasma frequency and Fermi velocity", "method": {"name": "r²SCAN", "program": "Our DFT code and BoltzTraP2 26.3.1", "known_error": "In our tests on 28 metals, its plasma frequencies missed the measured ones by 13% in the median and were mostly too high, most of all in the magnets Fe and FeSn, at 1.7 and 2.6 times the measured."}, "notes": ["BoltzTraP2 interpolated the bands from 1056 irreducible k-points. The sums over the Fermi surface are at 300 K, without spin–orbit coupling. The plasma frequency is Drude's, unscreened. All electrons are taken to have one mean free path λ, which isn't calculated. Correlations that make electrons heavier are left out.", "These are the figures of the magnetic order that is given, and can change much with that order.", "The remaining notes are on the crystal's structure and ground state.", "Tb is calculated as trivalent, with its 4f electrons held in the core, so their moment and levels are left out. Its PAW file is pslibrary's, regenerated with an added f projector that was set by agreement with VASP.", "A non-collinear magnetic order, of which none was calculated, may be lower.", "r²SCAN can give a metal moments that are too large, or that the real one lacks, and can choose the wrong order.", "r²SCAN's large moments on Mn made several metals' volumes over 5% too large in our tests."], "values": {"plasma_frequency_eV": 2.32, "rms_fermi_velocity_1e5_m_per_s": 2.21, "resistivity_times_mean_free_path_1e-16_ohm_m2": 21.8, "lowest_plasma_frequency_eV": 1.86, "highest_plasma_frequency_eV": 2.89, "resistivity_times_mean_free_path_along_best_axis_1e-16_ohm_m2": 14.8, "resistivity_times_mean_free_path_along_worst_axis_1e-16_ohm_m2": 31.3, "spin_polarisation_of_current_percent": 30}, "structure": {"cell": {"a": 5.555, "b": 9.447, "c": 8.986}, "sites": [["Tb", "8f", 0, 0.33, 0.0632], ["Mn", "4a", 0, 0, 0], ["Mn", "4c", 0, 0.8185, 0.25], ["Mn", "8g", 0.2475, 0.0712, 0.25]], "relaxed_in": "r²SCAN", "starting_structure": "a calculated one from the Materials Project"}, "ground_state": {"method": "r²SCAN", "program": "our DFT code", "energy_above_hull_meV_per_atom": 10, "magnetic_order_without_4f_moments": "ferrimagnetic"}, "notes_on_the_results": {"notes": ["The plasma frequency is 2.89 eV along a, 2.07 along c and 1.86 along b, with a root mean square of 2.32.", "The resistivity times λ is 14.8 × 10⁻¹⁶ Ω m² along a, 26.4 along c and 31.3 along b, with a harmonic mean of 21.8.", "The mean plasma frequency is 1.87 eV for the majority spin and 1.37 eV for the minority spin, which add in squares. In these sums the two spins have 0.47 and 0.36 states per eV and atom, with root-mean-square velocities of 2.37 and 2.00 × 10⁵ m/s. With one relaxation time, the current's spin polarisation is 30%, in favour of the majority spin.", "The remaining notes are on the crystal's structure and ground state.", "The crystal's relaxation began in space group P6_3/mmc with 12 atoms in the primitive cell, and didn't keep that symmetry.", "The crystal lies 10 meV per atom above another structure of this formula, a measured one (COD 1539314) in space group Fd-3m.", "Its opposed Mn moments are equal, as in an antiferromagnet, and it counts as ferrimagnetic only because no symmetry relates their sites."]}, "run_times": {"this_property": ["Our DFT code, r²SCAN single point with band energies, 8 runs (12 atoms, 384 k-points, spin-polarised): from 28 s (bands at 70 k-points) to 61 s (bands at 320 k-points) on 16 vCPUs (AMD EPYC), summing to 6.8 min.", "BoltzTraP2, band interpolation and Boltzmann transport, 4 runs (12 atoms): from 4 s (20 bands, 70 irreducible k-points) to 10 s (20 bands, 1,056 irreducible k-points) on 4 vCPUs (Intel Xeon), summing to 23 s.", "Together these used 1.8 vCPU-hours."]}}